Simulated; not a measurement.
{"formula": "SrCuTiSe3", "space_group": "Cmcm", "property": "magnetic ground state among collinear orders", "method": {"name": "r²SCAN", "program": "dft", "known_error": "On insulators without a U in our tests, it told rightly whether a magnet has a net moment or is an antiferromagnet in 124 of 135, missed measured ordered moments by 0.4 μB on average, and gave an order to 9 of 22 that really have none. Its competing phases and elements may have used any of our builds. Put on one zero, their energies agreed within 0.13 meV per atom in nine of ten, but about one magnetic run in fifty ended in another state."}, "notes": ["The moments are spins alone, and a site's is that within a sphere whose radius is about 0.4 of its atom's shortest bond."], "caution": "Some of these results are doubtful; see the notes after them.", "structure": {"cell": {"a": 3.958, "b": 13.346, "c": 9.928}, "sites": [["Sr", "4c", 0, 0.2442, 0.25], ["Cu", "4c", 0, 0.529, 0.25], ["Ti", "4a", 0, 0, 0], ["Se", "4c", 0, 0.9252, 0.25], ["Se", "8f", 0, 0.3686, 0.5518]], "relaxed_in": "r²SCAN", "starting_structure": "a calculated one from the Alexandria database"}, "values": {"magnetic_order": "ferromagnetic", "kind_of_order_is_decided_in_this_method": false, "net_moment_μB_per_formula_unit": 1.0, "magnetisation_T": 0.089, "site_moments_μB": {"Ti": 0.9}, "list_of_orders": [{"order": "spins opposed in none of the Ti–Ti pairs at 3.96 Å, none at 4.96 Å and all at 6.96 Å", "energy_meV_per_magnetic_atom": -0.1}, {"order": "parallel spins", "energy_meV_per_magnetic_atom": 0}, {"order": "spins opposed in half of the Ti–Ti pairs at 3.96 Å, none at 4.96 Å and 3/4 at 6.96 Å", "energy_meV_per_magnetic_atom": 1.0}, {"order": "spins opposed in none of the Ti–Ti pairs at 3.96 Å, half at 4.96 Å and all at 6.96 Å", "energy_meV_per_magnetic_atom": 1.9}, {"order": "spins opposed in all of the Ti–Ti pairs at 3.96 Å, none at 4.96 Å and half at 6.96 Å", "energy_meV_per_magnetic_atom": 6.4}]}, "ground_state": {"method": "r²SCAN", "program": "dft", "energy_above_hull_meV_per_atom": 54}, "notes_on_the_results": {"notes": ["By their coarse meshes of k-points, the list's energies can be several meV off.", "The magnetic order is undecided, since the lowest states are too close to rank with confidence. One of them has opposed spins and no net moment, and the values are for another.", "No state is clearly lower than this one, of those found from 11 collinear starts. The list's distances and energies, per Ti, are from rougher runs with fewer k-points, on the structure relaxed from parallel spins. With the full k-points, and relaxed only where that promised a gain, the best other state lies 0.1 meV per Ti lower. That is so slight that parallel spins are shown by convention. In the rougher runs, an opposed order at +3.1 meV per Ti has a gap in r²SCAN that is 0.25 eV wider than parallel spins'. The list leaves out further states, from +2.3 up.", "Without a U, the gap in r²SCAN of a compound with moments on an open d shell can be several times too narrow."]}}